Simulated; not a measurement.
{"formula": "InSb", "space_group": "F-43m", "property": "the optical frequencies, with the atoms that move in each", "method": {"name": "lattice dynamics at Γ, starting from the crystal as relaxed in HSEsol", "program": "our DFT code", "run_in": "HSEsol", "as_run": ["Our DFT code calculated the vibrations at Γ by perturbation theory in HSEsol, for the relaxed crystal."], "in_general": "The harmonic frequencies at the zone centre of the primitive cell are calculated in the ground state's own method and magnetic order, for a metal or an insulator. They leave out the longitudinal shift, anharmonicity and the rest of the zone, so they can't show that a crystal is stable. Against 15 or more crystals' measurements, r²SCAN's and HSE06's highest frequency was typically 2 or 3% off, more if soft. Our DFT code gives the force constants, or VASP the forces on displaced atoms, from which our own scripts take them. The scripts impose the crystal's symmetry and the acoustic sum rule, and find the modes."}, "notes": ["Our DFT code calculated the vibrations at Γ by perturbation theory in HSEsol, for the relaxed crystal."], "values": {"lowest_optical_vibration_at_Γ_in_cm⁻¹": 183, "highest_vibration_at_Γ_without_the_longitudinal_shift_in_cm⁻¹": 183}, "structure": {"cell": {"a": 6.475}, "sites": [["In", "4a", 0, 0, 0], ["Sb", "4c", 0.25, 0.25, 0.25]], "relaxed_in": "HSEsol", "starting_structure": "a measured one from the Crystallography Open Database"}, "notes_on_the_results": {"notes": ["Optical vibrations at Γ in cm⁻¹: 183 (×3). Its kinetic energy is 51% In and 49% Sb. In a polar crystal these are the transverse frequencies.", "Each element's frequency in cm⁻¹, if one of its atoms moved in every primitive cell, all in step, with the other atoms held, as a root mean square over sites and directions: In 131 and Sb 127. The root mean square of all the frequencies at Γ, with the three acoustic ones as zero, is 129 cm⁻¹."]}, "run_times": {"this_calculation": ["Our DFT code, HSEsol DFPT Γ-point phonons with their ground state (2 atoms, 8×8×8 k-mesh): 97 s on 32 vCPUs (AMD EPYC)."]}}